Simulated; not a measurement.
{"formula": "IrWO6", "space_group": "P2_1/c", "property": "phonon spectrum", "method": {"name": "harmonic phonons by finite displacements in r²SCAN", "program": "The DFT code for the forces and phonopy 4.13 for the interpolation, with our own scripts for the force constants and sums", "known_error": "In our tests on crystals that r²SCAN makes magnetic metals, the highest optical frequency at Γ, without any longitudinal shift, was typically 4% from the measured one and at worst 19% (12 crystals), but it gave a stable ferromagnet (hcp Co) a large imaginary mode in two programs."}, "notes": ["The force constants are from frozen waves at 8 distinct wavevectors, on a superlattice that is at least 10 Å across.", "The electrons are smeared by 0.15 eV, which weakens any anomaly that comes from the Fermi surface.", "The sums over the modes are given whether or not the crystal survives to each temperature, and leave out anharmonicity, thermal expansion, the electrons' part and the spins' part.", "The k-points can move a metal's low modes far: in our tests a denser mesh raised one by half in one metal, and made a large imaginary one real in another.", "The spectrum is that of this magnetic state, and weak moments that the real metal lacks could hide an instability.", "An instability that the Fermi surface causes between the calculated wavevectors could be missed, as could a weak one to a uniform strain.", "The Debye temperature is that of a Debye spectrum with the same mean frequency, and can lie far from the usual one, which rests on the sound waves.", "The dispersion's lines are in the reciprocal axes of the conventional cell, and run from Γ up to the wave that doubles the primitive cell. A point with * is interpolated, which is least sure for the lowest branches, and can make a real mode imaginary.", "Wavevectors q are in the reciprocal axes of the conventional cell.", "The values leave out spin–orbit coupling.", "The remaining notes are on the crystal's structure and ground state.", "Without a U, r²SCAN can turn an insulating oxide or halide with moments into a metal.", "The magnetic orders were compared without spin–orbit coupling, which is strong on Ir, and can change which is lowest.", "r²SCAN can give a metal moments that are too large, or that the real one lacks, and can choose the wrong order."], "caution": "Some of these results are doubtful; see the notes after them.", "structure": {"cell": {"a": 5.217, "b": 5.268, "c": 9.097, "beta": 125}, "sites": [["Ir", "2a", 0, 0, 0], ["W", "2d", 0.5, 0, 0.5], ["O", "4e", 0.1821, 0.2118, 0.4724], ["O", "4e", 0.3046, 0.0077, 0.2494], ["O", "4e", 0.2613, 0.7106, 0.4722]], "relaxed_in": "r²SCAN", "starting_structure": "a calculated one from the Alexandria database"}, "values": {"has_imaginary_modes": false, "highest_frequency_cm-1": 1010, "optical_frequencies_at_gamma_cm-1": [26, 47, 48, 83, 100, 153, 175, 194, 200, 205, 218, 218, 233, 293, 299, 320, 324, 329, 329, 331, 335, 345, 356, 366, 370, 372, 413, 417, 432, 432, 434, 434, 437, 612, 629, 639, 655, 661, 663, 707, 716, 737, 788, 966, 1010], "frequencies_at_zone_boundary_cm-1": {"q = (1/2, 1/2, 1/2)": [42, 42, 47, 47, 53, 53, 101, 101, 216, 216, 219, 219, 227, 227, 308, 308, 312, 312, 313, 313, 318, 318, 344, 344, 346, 346, 360, 360, 411, 411, 420, 420, 436, 436, 441, 441, 612, 612, 637, 637, 640, 640, 689, 689, 788, 788, 975, 975], "q = (0, 0, 1/2)": [50, 50, 50, 50, 137, 137, 152, 152, 178, 178, 184, 184, 206, 206, 235, 235, 249, 249, 312, 312, 322, 322, 334, 334, 354, 354, 372, 372, 409, 409, 433, 433, 435, 435, 438, 438, 642, 642, 650, 650, 689, 689, 729, 729, 781, 781, 990, 990], "q = (1/2, 1/2, 0)": [60, 60, 62, 62, 156, 156, 170, 170, 198, 198, 200, 200, 245, 245, 249, 249, 308, 308, 312, 312, 333, 333, 339, 339, 349, 349, 383, 383, 399, 399, 406, 406, 449, 449, 451, 451, 622, 622, 627, 627, 688, 688, 727, 727, 804, 804, 968, 968], "q = (0, 1/2, 0)": [61, 61, 130, 130, 153, 153, 159, 159, 182, 182, 193, 193, 212, 212, 237, 237, 247, 247, 306, 306, 323, 323, 337, 337, 359, 359, 368, 368, 386, 386, 420, 420, 446, 446, 451, 451, 636, 636, 654, 654, 698, 698, 737, 737, 773, 773, 975, 975], "q = (1/2, 0, 1/2)": [61, 61, 134, 134, 150, 150, 160, 160, 182, 182, 194, 194, 209, 209, 235, 235, 258, 258, 305, 305, 328, 328, 331, 331, 362, 362, 371, 371, 386, 386, 420, 420, 447, 447, 449, 449, 635, 635, 663, 663, 694, 694, 735, 735, 777, 777, 977, 977], "q = (1/2, 0, 0)": [128, 136, 136, 141, 148, 153, 157, 161, 161, 184, 199, 204, 211, 213, 219, 222, 249, 265, 277, 285, 309, 336, 338, 347, 358, 368, 376, 378, 386, 392, 418, 428, 430, 438, 463, 464, 654, 656, 689, 698, 727, 731, 732, 735, 761, 771, 975, 975], "q = (0, 1/2, 1/2)": [131, 131, 150, 150, 152, 152, 157, 157, 174, 174, 191, 191, 202, 202, 220, 220, 258, 258, 289, 289, 317, 317, 337, 337, 362, 362, 380, 380, 384, 384, 425, 425, 437, 437, 462, 462, 649, 649, 698, 698, 727, 727, 736, 736, 763, 763, 973, 973]}, "dispersion_cm-1": {"(ζ, 0, 0)": {"ζ = 0": [0, 0, 0, 26, 47, 48, 83, 100, 153, 175, 194, 200, 205, 218, 218, 233, 293, 299, 320, 324, 329, 329, 331, 335, 345, 356, 366, 370, 372, 413, 417, 432, 432, 434, 434, 437, 612, 629, 639, 655, 661, 663, 707, 716, 737, 788, 966, 1010], "ζ = 1/4*": [85, 85, 89, 96, 96, 101, 151, 154, 189, 191, 197, 201, 210, 217, 225, 238, 252, 272, 296, 312, 315, 332, 336, 349, 354, 360, 367, 375, 379, 405, 421, 431, 434, 434, 448, 454, 632, 656, 665, 668, 676, 700, 731, 734, 737, 794, 978, 992], "ζ = 1/2": [128, 136, 136, 141, 148, 153, 157, 161, 161, 184, 199, 204, 211, 213, 219, 222, 249, 265, 277, 285, 309, 336, 338, 347, 358, 368, 376, 378, 386, 392, 418, 428, 430, 438, 463, 464, 654, 656, 689, 698, 727, 731, 732, 735, 761, 771, 975, 975]}, "(0, ζ, 0)": {"ζ = 0": [0, 0, 0, 26, 47, 48, 83, 100, 153, 175, 194, 200, 205, 218, 218, 233, 293, 299, 320, 324, 329, 329, 331, 335, 345, 356, 366, 370, 372, 413, 417, 432, 432, 434, 434, 437, 612, 629, 639, 655, 661, 663, 707, 716, 737, 788, 966, 1010], "ζ = 1/4*": [43, 46, 77, 78, 91, 99, 130, 140, 185, 195, 197, 204, 205, 216, 219, 223, 280, 300, 305, 305, 323, 326, 327, 340, 352, 353, 366, 370, 388, 400, 407, 432, 437, 441, 445, 446, 619, 631, 655, 658, 668, 687, 722, 733, 734, 790, 970, 995], "ζ = 1/2": [61, 61, 130, 130, 153, 153, 159, 159, 182, 182, 193, 193, 212, 212, 237, 237, 247, 247, 306, 306, 323, 323, 337, 337, 359, 359, 368, 368, 386, 386, 420, 420, 446, 446, 451, 451, 636, 636, 654, 654, 698, 698, 737, 737, 773, 773, 975, 975]}, "(0, 0, ζ)": {"ζ = 0": [0, 0, 0, 26, 47, 48, 83, 100, 153, 175, 194, 200, 205, 218, 218, 233, 293, 299, 320, 324, 329, 329, 331, 335, 345, 356, 366, 370, 372, 413, 417, 432, 432, 434, 434, 437, 612, 629, 639, 655, 661, 663, 707, 716, 737, 788, 966, 1010], "ζ = 1/4*": [32, 32, 50, 50, 69, 100, 122, 130, 150, 187, 200, 202, 211, 215, 219, 223, 280, 288, 314, 315, 321, 323, 332, 333, 351, 356, 372, 372, 376, 424, 427, 432, 432, 434, 435, 437, 633, 639, 643, 652, 659, 707, 710, 721, 735, 796, 977, 1003], "ζ = 1/2": [50, 50, 50, 50, 137, 137, 152, 152, 178, 178, 184, 184, 206, 206, 235, 235, 249, 249, 312, 312, 322, 322, 334, 334, 354, 354, 372, 372, 409, 409, 433, 433, 435, 435, 438, 438, 642, 642, 650, 650, 689, 689, 729, 729, 781, 781, 990, 990]}}, "density_of_states": {"bin_width_cm-1": 100, "percent_of_modes": [7, 16, 16, 23, 14, 0, 12, 9, 0, 4, 0]}, "mean_frequency_cm-1": 393, "mean_frequency_by_element_cm-1": {"Ir": 226, "W": 160, "O": 459}, "debye_temperature_of_the_mean_frequency_K": 753, "widest_gap_cm-1": 162, "branch_groups": [{"branches": 36, "range_cm-1": [0, 464], "kinetic_energy_percent": {"O": 67, "W": 17, "Ir": 16}}, {"branches": 10, "range_cm-1": [612, 804], "kinetic_energy_percent": {"O": 99}}, {"branches": 2, "range_cm-1": [966, 1010], "kinetic_energy_percent": {"O": 99}}], "zero_point_energy_meV_per_atom": 73.0, "vibrational_free_energy_meV_per_atom": {"50 K": 73, "100 K": 71, "200 K": 63, "298 K": 48, "600 K": -33, "1000 K": -196}, "vibrational_entropy_J_per_K_mol_atoms": {"50 K": 1.2, "100 K": 4.3, "200 K": 11.6, "298 K": 18.2, "600 K": 32.7, "1000 K": 44.7}, "isochoric_heat_capacity_J_per_K_mol_atoms": {"50 K": 2.5, "100 K": 7.1, "200 K": 14.3, "298 K": 18.3, "600 K": 22.7, "1000 K": 24.1}, "isochoric_specific_heat_at_298_K_J_per_g_K": 0.31, "mean_on_site_force_constant_N_per_m": {"Ir": 791, "W": 357, "O": 246}, "rms_displacement_along_one_axis_at_298_K_Å": {"Ir": 0.053, "W": 0.062, "O": 0.081}, "rms_displacement_along_one_axis_at_0_K_Å": {"Ir": 0.024, "W": 0.028, "O": 0.055}, "rms_displacement_by_axis_at_298_K_Å": {"Ir": {"a": 0.052, "b": 0.052, "c": 0.055}, "W": {"a": 0.062, "b": 0.061, "c": 0.064}, "O": {"a": 0.08, "b": 0.08, "c": 0.082}}}, "ground_state": {"method": "r²SCAN", "program": "dft", "energy_above_hull_meV_per_atom": 113, "magnetic_order": "antiferromagnetic"}, "notes_on_the_results": {"notes": ["The zone's boundary is listed only where a wave doubles the cell. The softest mode there has 54% of its kinetic energy on W and 40% on Ir. W moves furthest.", "It's calculated as a metal, without LO–TO splitting, so if the real crystal has a gap, the top of each band of modes may be too low.", "The forces are those of its calculated antiferromagnetic order at 0 K.", "The remaining notes are on the crystal's structure and ground state.", "Spin–orbit coupling takes the ground state's density of states at the Fermi level from 0.15 to 0.20 per eV per atom."]}, "run_times": {"this_property": ["r²SCAN single point, 118 runs (spin-polarised): from 25 s (16 atoms, 192 k-points) to 3.4 min (32 atoms, 96 k-points) on 16 vCPUs, summing to 2.2 h.", "phonopy, phonon spectrum and thermal properties from given force constants (16 atoms): 2 s on 4 vCPUs (AMD EPYC).", "phonopy, phonon density of states from given force constants (16 atoms): 2 s on 4 vCPUs (AMD EPYC).", "phonopy, phonon dispersion from given force constants (16 atoms): 1 s on 4 vCPUs (AMD EPYC).", "Together these used 34 vCPU-hours."]}}